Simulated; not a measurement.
{"formula": "C36H34O2", "space_group": "P-1", "property": "band gap", "method": {"name": "HSE06, without phonons or spin–orbit coupling, but for the values that name the coupling", "program": "dft", "known_error": ""}, "notes": ["Coordinates of k are in the reciprocal axes of the conventional cell."], "caution": "The crystal's structure or ground state is in some doubt; see the notes after the results.", "structure": {"cell": {"a": 4.963, "b": 8.975, "c": 15.194, "alpha": 72.95, "beta": 82.32, "gamma": 77.32}, "sites": [["C", "2i", -0.0474, 0.1327, 0.2028], ["C", "2i", 0.0285, 0.6555, 0.9447], ["C", "2i", 0.0735, 0.0264, 0.7404], ["C", "2i", 0.0539, 0.8165, 0.8893], ["C", "2i", 0.052, 0.7586, 0.3957], ["C", "2i", 0.0976, 0.3347, 0.6305], ["C", "2i", 0.0611, 0.9125, 0.3419], ["C", "2i", 0.2262, 0.1191, 0.7656], ["C", "2i", 0.1878, 0.3651, 0.9852], ["C", "2i", 0.2374, 0.272, 0.7103], ["C", "2i", 0.2187, 0.5216, 0.9297], ["C", "2i", 0.3302, 0.7803, 0.5069], ["C", "2i", 0.3869, 0.2329, 0.9699], ["C", "2i", 0.3609, 0.5942, 0.1479], ["C", "2i", 0.3615, 0.2421, 0.3708], ["C", "2i", 0.3958, 0.7481, 0.0953], ["C", "2i", 0.4524, 0.536, 0.8646], ["C", "2i", 0.4657, 0.6724, 0.5922], ["H", "2i", -0.0101, 0.2137, 0.239], ["H", "2i", 0.1076, 0.4528, 0.5863], ["H", "2i", 0.0717, 0.9001, 0.9267], ["H", "2i", 0.1791, 0.9851, 0.3607], ["H", "2i", 0.1873, 0.8836, 0.5221], ["H", "2i", 0.1824, 0.5807, 0.1971], ["H", "2i", 0.2144, 0.1903, 0.4251], ["H", "2i", 0.3409, 0.0706, 0.8268], ["H", "2i", 0.2457, 0.8501, 0.1063], ["H", "2i", 0.3595, 0.3424, 0.7296], ["H", "2i", 0.3062, 0.6299, 0.645], ["H", "2i", 0.2427, 0.3244, 0.3148], ["H", "2i", 0.3665, 0.1152, 0.0127], ["H", "2i", 0.4869, 0.8238, 0.4531], ["H", "2i", 0.4052, 0.4318, 0.4256], ["H", "2i", 0.4841, 0.6538, 0.826], ["H", "2i", 0.4915, 0.1469, 0.3444], ["O", "2i", 0.1814, 0.6893, 0.475]], "relaxed_in": "r²SCAN+rVV10", "starting_structure": "a measured one from the Crystallography Open Database"}, "values": {"band_gap_eV": 2.4, "gap_type": "indirect", "valence_top_at": "zone-boundary point k = (0.5, 0.5, 0.5)", "conduction_bottom_at": "zone-boundary point k = (0, 0.5, 0)", "least_direct_gap_eV": 2.48, "least_direct_gap_at": "zone-boundary point k = (0.5, 0.5, 0)", "band_gap_with_spin_orbit_eV": 2.4}, "ground_state": {"method": "r²SCAN+rVV10", "program": "dft", "energy_above_hull_meV_per_atom": 159, "band_gap_eV": 1.85, "magnetic_order": "none"}, "notes_on_the_results": {"notes": ["Spin–orbit coupling doesn't change the gap in r²SCAN on this structure, and so is taken not to change HSE06's.", "The remaining notes are on the crystal's structure and ground state.", "Its volume ends 7% smaller and its cell's a ends 9% shorter than in the measured structure from which it began. The calculation leaves out thermal and zero-point expansion."]}, "run_times": {"this_property": ["HSE06 single point with band energies (72 atoms, 18 k-points, bands at 6 k-points): 47 s on 32 vCPUs (Intel Xeon).", "r²SCAN single point, 2 runs (72 atoms): 5 s (24 k-points) and 25 s (64 k-points) on 16 vCPUs.", "r²SCAN single point with band energies, 2 runs (72 atoms, 24 k-points): 12 s (bands at 76 k-points) and 15 s (bands at 51 k-points) on 16 vCPUs.", "r²SCAN+SOC single point with band energies (72 atoms, 24 k-points, with a search for the band edges over many further k-points): 34 s on 16 vCPUs (Intel Xeon).", "Together these used 49 vCPU-minutes.", "Of these, the runs added for a study of the band edges with spin–orbit coupling (methods run: r²SCAN, r²SCAN+SOC) used 24 vCPU-minutes.", "A calculation may also rest on runs that weren't added for it."]}}